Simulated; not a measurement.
{"formula": "Nb3Mn", "space_group": "Immm", "property": "magnetic ground state among collinear orders", "method": {"name": "r²SCAN", "program": "dft", "known_error": "On metals of V to Ni other than oxides and halides in our tests, it told rightly whether a magnet has a net moment or is an antiferromagnet in 82 of 96, made strong magnets' net moments 14% too large on average, and gave moments to 13 of 22 that have no magnetic order. Its competing phases and elements may have used any of our builds. Put on one zero, their energies agreed within 0.13 meV per atom in nine of ten, but about one magnetic run in fifty ended in another state."}, "notes": ["The moments are spins alone, and a site's is that within a sphere whose radius is about 0.4 of its atom's shortest bond.", "A label such as Nb2 counts that element's sites, in the structure's order.", "Plain r²SCAN's moments in the antiferromagnetic metals that we tested were about right where the measured ones are large, but 1 to 2 μB too high where those are about 2 μB or less. Plain r²SCAN also gives moments, small or large, to many metals that have no magnetic order."], "caution": "Some of these results are doubtful; see the notes after them.", "values": {"magnetic_order": "antiferromagnetic", "kind_of_order_is_decided_in_this_method": true, "net_moment_μB_per_formula_unit": 0.0, "site_moments_μB": {"Nb2": [0.28, -0.28], "Mn": [3.01, -3.01]}, "list_of_orders": [{"order": "the ground state's order (spins opposed in none of the Mn–Mn pairs at 3.30 Å, all at 4.62 Å and half at 5.26 Å)", "energy_meV_per_magnetic_atom": -109}, {"order": "spins opposed in none of the Mn–Mn pairs at 3.30 Å, none at 4.62 Å and all at 5.26 Å", "energy_meV_per_magnetic_atom": -54}, {"order": "parallel spins", "energy_meV_per_magnetic_atom": 0}, {"order": "spins opposed in all of the Mn–Mn pairs at 3.30 Å, none at 4.62 Å and half at 5.26 Å", "energy_meV_per_magnetic_atom": 42}]}, "structure": {"cell": {"a": 3.296, "b": 4.618, "c": 8.868}, "sites": [["Nb", "2a", 0, 0, 0], ["Nb", "4j", 0.5, 0, 0.2498], ["Mn", "2c", 0.5, 0.5, 0]], "relaxed_in": "r²SCAN", "starting_structure": "a calculated one from the Alexandria database"}, "ground_state": {"method": "r²SCAN", "program": "dft", "energy_above_hull_meV_per_atom": 85}, "notes_on_the_results": {"notes": ["By their coarse meshes of k-points, the list's energies can be several meV off.", "Spins are parallel out to 3.30 Å, and opposed in all of the Mn–Mn pairs at 4.62 Å and in half at 5.26 Å. The spins form alternating (011) layers, 4.1 Å apart.", "This is the lowest state found from 18 collinear starts. The list's distances and energies, per Mn, are from rougher runs with fewer k-points, on one structure close to the final one. With the two compared states relaxed and with the full k-points, this state lies 83 meV per Mn below the state whose large Mn spins are parallel. The list leaves out further states, from +104 up.", "In its magnetic order, a distortion strains the crystal by up to 0.9%, which is averaged out in the structure that is given."]}}